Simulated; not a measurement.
{"formula": "TlNF", "space_group": "P2_1/c", "property": "effective masses", "method": {"name": "r²SCAN+rVV10 without spin–orbit coupling or phonons, as the bare bands' conductivity masses, averaged over each edge's carriers at 300 K", "program": "The DFT code and BoltzTraP2 26.3.1", "known_error": "In our tests against HSE06 with spin–orbit coupling, r²SCAN's mean masses were 8% off for the electrons of 12 semiconductors and 13% off for the holes of nine, which were mostly too light."}, "notes": ["The layers lie in the bc plane.", "A carrier's mass is the harmonic mean over directions.", "The distance to the next band is the least at one k-point, among the states within 0.1 eV of the edge.", "Spin–orbit coupling on its heavy atoms can change the masses markedly.", "Coordinates of k are in the reciprocal axes of the conventional cell.", "The remaining notes are on the crystal's structure and ground state.", "Without spin–orbit coupling, the gap in r²SCAN+rVV10 of a halide of Tl or Pb is typically about 10% too narrow."], "structure": {"cell": {"a": 9.844, "b": 3.642, "c": 7.285, "beta": 100.04}, "sites": [["Tl", "4e", 0.1645, 0.2504, 0.164], ["N", "4e", 0.4791, 0.5878, 0.9408], ["F", "4e", 0.0849, 0.7501, 0.3947]], "relaxed_in": "r²SCAN+rVV10", "starting_structure": "a calculated one from the Alexandria database"}, "values": {"electron_mass_mₑ": 1.5, "electron_masses_by_direction_mₑ": {"along b": 1.1, "at 23° from the normal to the ab plane": 1.2, "at 10° from [10−1]": 3.5}, "electron_mass_within_layers_mₑ": 1.3, "electron_density_of_states_mass_mₑ": 2.1, "effective_density_of_conduction_states_at_300_K_per_cm3": 7.7e+19, "conduction_bottom_at": "Γ", "distance_to_the_next_conduction_band_eV": 0.0, "hole_mass_mₑ": 2.8, "hole_masses_by_direction_mₑ": {"along b": 1.9, "along c": 2.3, "normal to the bc plane": 12}, "hole_mass_within_layers_mₑ": 2.0, "hole_density_of_states_mass_mₑ": 12, "effective_density_of_valence_states_at_300_K_per_cm3": 1e+21, "valence_top_at": "near k = (0.25, 0.41, −0.48)", "distance_to_the_next_valence_band_eV": 0.0}, "ground_state": {"method": "r²SCAN+rVV10", "program": "dft", "energy_above_hull_meV_per_atom": 25, "magnetic_order": "none"}, "run_times": {"this_property": ["r²SCAN+rVV10 single point with band energies, 6 runs (12 atoms, 40 k-points): from 6 s (bands at 64 k-points) to 15 s (bands at 320 k-points) on 16 vCPUs, summing to 58 s.", "r²SCAN+rVV10 single point with band energies (12 atoms, 40 k-points, bands at 1 k-point): 13 s on 4 vCPUs (Intel Xeon).", "BoltzTraP2, band interpolation and Boltzmann transport (12 atoms, 8 bands, 670 irreducible k-points): 33 s on 4 vCPUs (AMD EPYC).", "Together these used 19 vCPU-minutes."]}}